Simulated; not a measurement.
{"formula": "CuZn2AlSe4", "space_group": "I-42m", "property": "Seebeck coefficient against doping and temperature", "of": {"carriers": "electrons"}, "method": {"name": "Boltzmann equation at a constant relaxation time, on r²SCAN's bands with spin–orbit coupling", "program": "The DFT code and BoltzTraP2 26.3.1"}, "notes": ["BoltzTraP2 interpolated the bands from 113 k-points that symmetry leaves distinct, and misses further points near the edges by about 1 meV.", "Each mass is that of one parabolic band with as many electrons and the same conductivity or Seebeck coefficient.", "The values without an axis are for grains of all orientations side by side.", "While one sign of carrier conducts, the coefficient depends on how the relaxation time changes with energy, and not on its length. The second set of values has scattering in proportion to the density of states, which in doped crystals missed measurements by more, nearly always falling short, and sometimes had the wrong sign.", "The highest power factor is sought among the dopings of 10¹⁷ to 10²¹ per cm³ that give the coefficient the carriers' own sign, and leave the Fermi level within 0.5 eV of the gap.", "Doping only moves the Fermi level in the static crystal's bands, which is crude at 10²¹ per cm³. Phonon drag and polarons are left out, and whether the crystal can be so doped or so heated isn't calculated.", "The remaining notes are on the crystal's structure and ground state.", "r²SCAN puts Cu's and Ag's filled d levels too high, so such a compound's gap is typically 0.6 to 1.1 eV too narrow, and can close."], "caution": "Some of these results are doubtful; see the notes after them.", "structure": {"cell": {"a": 5.633, "c": 11.182}, "sites": [["Cu", "2a", 0, 0, 0], ["Zn", "4d", 0, 0.5, 0.25], ["Al", "2b", 0, 0, 0.5], ["Se", "8i", 0.2485, 0.2485, 0.3781]], "relaxed_in": "r²SCAN", "starting_structure": "a calculated one, made by putting other elements into a structure from the Materials Project or the Crystallography Open Database and relaxing it with the learned potential PET-OMat"}, "values": {"net_doping_per_cm3": [1e+18, 1e+19, 1e+20, 1e+21], "seebeck_coefficient_microvolt_per_K": {"300 K": [-245, -89, -24, null], "600 K": [-335, -155, -48, null], "900 K": [-391, -204, -73, null]}, "seebeck_coefficient_with_scattering_by_density_of_states_microvolt_per_K": {"300 K": [-195, -54, -6, null], "600 K": [-280, -106, -13, null], "900 K": [-331, -146, -23, null]}, "seebeck_coefficient_by_axis_microvolt_per_K": {"a": {"300 K": [-245, -89, -24, null], "600 K": [-335, -156, -48, null], "900 K": [-392, -204, -74, null]}, "c": {"300 K": [-245, -88, -24, null], "600 K": [-335, -155, -47, null], "900 K": [-391, -203, -73, null]}}, "conductivity_over_relaxation_time_1e18_per_ohm_m_s": {"300 K": [0.19, 1.8, 13, null], "600 K": [0.18, 1.7, 12, null], "900 K": [0.16, 1.6, 12, null]}, "conductivity_over_relaxation_time_by_axis_1e18_per_ohm_m_s": {"a": {"300 K": [0.19, 1.7, 13, null], "600 K": [0.17, 1.7, 12, null], "900 K": [0.16, 1.6, 12, null]}, "c": {"300 K": [0.19, 1.8, 13, null], "600 K": [0.18, 1.7, 12, null], "900 K": [0.17, 1.6, 12, null]}}, "undoped_seebeck_coefficient_microvolt_per_K": {"900 K": -660}, "undoped_seebeck_coefficient_with_scattering_by_density_of_states_microvolt_per_K": {"900 K": -779}, "undoped_seebeck_coefficient_by_axis_microvolt_per_K": {"a": {"900 K": -667}, "c": {"900 K": -648}}, "undoped_conductivity_over_relaxation_time_1e18_per_ohm_m_s": {"900 K": 0.00093}, "undoped_conductivity_over_relaxation_time_by_axis_1e18_per_ohm_m_s": {"a": {"900 K": 0.00092}, "c": {"900 K": 0.00095}}, "undoped_carriers_of_each_sign_per_cm3": {"900 K": 5200000000000000.0}, "fermi_level_above_the_conduction_band_bottom_eV": {"300 K": [0.0, 0.11, 0.44, null], "600 K": [-0.07, 0.09, 0.43, null], "900 K": [-0.16, 0.05, 0.42, null]}, "conductivity_mass_in_electron_masses": {"300 K": [0.15, 0.16, 0.22, null], "600 K": [0.16, 0.17, 0.23, null], "900 K": [0.17, 0.18, 0.23, null]}, "seebeck_mass_in_electron_masses": {"300 K": [0.14, 0.15, 0.17, null], "600 K": [0.14, 0.15, 0.17, null], "900 K": [0.15, 0.15, 0.18, null]}, "highest_power_factor_over_relaxation_time_1e10_W_per_m_K2_s": {"300 K": 1.5, "600 K": 4.1, "900 K": 7.3}, "doping_at_that_power_factor_per_cm3": {"300 K": 4e+18, "600 K": 1e+19, "900 K": 3e+19}, "seebeck_coefficient_at_that_power_factor_microvolt_per_K": {"300 K": -135, "600 K": -135, "900 K": -136}, "gap_of_these_bands_eV": 1.44}, "ground_state": {"method": "r²SCAN", "program": "dft", "energy_above_hull_meV_per_atom": 0, "magnetic_order": "none"}, "notes_on_the_results": {"notes": ["The bands have a gap of 1.44 eV, against a gap of 1.47 eV without spin–orbit coupling.", "Within 0.3 eV of their bottom, the conduction bands have minima at Γ (one valley).", "The undoped values hang on the gap, and the coefficient above all on the assumption that electrons and holes have the same relaxation time. At 900 K they hold only for a perfect crystal, since a real one's defects can outnumber so few carriers. At 900 K the coefficient can be tens of μV/K off, since the sums count no state over 18 kT from the Fermi level. At 300 and 600 K the gap is too wide for the sums to give them.", "A null Seebeck coefficient at one doping is where the Fermi level would lie over 0.5 eV beyond the gap, which wasn't calculated."], "on_the_method": {"known_error": "In our only tests with gaps over 1 eV in r²SCAN, on three oxides and TiCoSb, whose gaps reach 2.2 eV, it fell short of all 14 measured coefficients, typically by a third."}}, "run_times": {"this_property": ["r²SCAN+SOC single point with band energies, 3 runs (8 atoms, 75 k-points): from 14 s (bands at 28 k-points) to 24 s (bands at 71 k-points) on 16 vCPUs (AMD EPYC), summing to 53 s.", "r²SCAN+SOC single point with band energies (8 atoms, 75 k-points, bands at 12 k-points): 37 s on 4 vCPUs (AMD EPYC).", "BoltzTraP2, band interpolation and Boltzmann transport (8 atoms, 14 bands, 113 irreducible k-points): 9 s on 4 vCPUs (AMD EPYC).", "BoltzTraP2, band interpolation and search for valleys (8 atoms, 14 bands, 113 irreducible k-points): 9 s on 4 vCPUs (AMD EPYC).", "Together these used 18 vCPU-minutes."]}}